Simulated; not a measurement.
{"formula": "Ni3Rh3S8", "space_group": "R-3m", "property": "magnetic ground state among collinear orders", "method": {"name": "r²SCAN", "program": "dft", "known_error": "On metals of V to Ni other than oxides and halides in our tests, it told rightly whether a magnet has a net moment or is an antiferromagnet in 82 of 96, made strong magnets' net moments 14% too large on average, and gave moments to 13 of 22 that have no magnetic order. Its competing phases and elements may have used any of our builds. Put on one zero, their energies agreed within 0.13 meV per atom in nine of ten, but about one magnetic run in fifty ended in another state."}, "notes": ["The moments are spins alone, and a site's is that within a sphere whose radius is about 0.4 of its atom's shortest bond.", "A label such as Ni1 counts that element's sites, in the structure's order.", "Plain r²SCAN's moments in the antiferromagnetic metals that we tested were about right where the measured ones are large, but 1 to 2 μB too high where those are about 2 μB or less. Plain r²SCAN also gives moments, small or large, to many metals that have no magnetic order.", "Without a U, r²SCAN can turn an insulating sulfide or selenide with moments into a metal, as r²SCAN did GaV₄S₈ in our tests, though most such metals had no gap in HSE06 either."], "caution": "Some of these results are doubtful; see the notes after them.", "structure": {"cell": {"a": 6.834, "c": 16.586}, "sites": [["Ni", "3a", 0, 0, 0], ["Ni", "6c", 0, 0, 0.3758], ["Rh", "9d", 0.5, 0, 0.5], ["S", "6c", 0, 0, 0.2438], ["S", "18h", 0.1579, 0.8421, 0.0837]], "relaxed_in": "r²SCAN", "starting_structure": "a calculated one from the Alexandria database"}, "values": {"magnetic_order": "antiferromagnetic", "kind_of_order_is_decided_in_this_method": true, "net_moment_μB_per_formula_unit": 0.0, "site_moments_μB": {"Ni1": [0.59, -0.59], "Ni2": [0.6, -0.6]}, "list_of_orders": [{"order": "the ground state's order (spins opposed in all of the Ni1–Ni2 pairs at 4.00 Å and all of the Ni2–Ni2 pairs at 4.12 Å)", "energy_meV_per_magnetic_atom": -2.5}, {"order": "spins opposed in all of the Ni1–Ni2 pairs at 4.00 Å and none of the Ni2–Ni2 pairs at 4.12 Å (0.2 μB on Ni)", "energy_meV_per_magnetic_atom": 0}, {"order": "spins opposed in all of the Ni2–Ni2 pairs at 4.12 Å (0.3 μB on only 2/3 of the Ni)", "energy_meV_per_magnetic_atom": 0.7}]}, "ground_state": {"method": "r²SCAN", "program": "dft", "energy_above_hull_meV_per_atom": 0}, "notes_on_the_results": {"notes": ["By their coarse meshes of k-points, the list's energies can be several meV off.", "Spins are opposed in all of the Ni1–Ni2 pairs at 4.01 Å and in all of the Ni2–Ni2 pairs at 4.12 Å. DFT often gives a metal weak moments that the real one lacks, so this one's may not be real.", "This is the lowest state found from 15 collinear starts. The list's distances and energies, per Ni, are from rougher runs with fewer k-points, on the structure relaxed from parallel spins. With the two compared states relaxed and with the full k-points, this state lies 4.4 meV per Ni below the state without moments. Some spins of a parallel start turned over by themselves, so there is no relaxed parallel state to compare with. The list leaves out the state without moments, which lies at +1.2."]}}